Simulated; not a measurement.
{"formula": "Y7Rh3", "space_group": "P6_3mc", "property": "surface energy and work function", "of": {"face": "(1 0 -1 1)", "terminations": ["Rh, with 2 Y at 0.81 Å beneath it as cut", "3 Y, with Y at 0.82 Å beneath it as cut"]}, "method": {"name": "r²SCAN on a slab", "program": "dft", "known_error": "In our r²SCAN tests on four faces of Fe and Ni, work functions were 0.25 to 1.0 eV too low, and Fe's mean surface energy matched measurement; other magnets' are untested."}, "notes": ["The slab was started in the crystal's magnetic order, and no other was tried at the face.", "The surface stress is rough: in our test on one face of a metal, it went from 0.8 to 1.9 N/m with the mesh and the thickness.", "The cut breaks 11.6 Y–Y (3.42 to 3.67 Å) and 10.6 Y–Rh (2.81 to 3.48 Å) bonds per nm², for the two new faces together.", "The slab's two sides differ, so its energy and stress are their means, and any pair of numbers is in the order of the terminations.", "The slab is bare and stoichiometric. A learned potential (PET-OMat) chose its cut and starting positions, from which r²SCAN relaxed it, with its middle held. A reconstruction may have been missed, and no other thickness was tried.", "The remaining notes are on the crystal's structure and ground state.", "A real form can lie above another if it is made at high pressure or temperature. DFT can also misrank two forms, as r²SCAN puts rutile above anatase, and hcp Co above bcc."], "caution": "Some of these results are doubtful; see the notes after them.", "structure": {"cell": {"a": 9.823, "c": 6.229}, "sites": [["Y", "2b", "1/3", "2/3", 0], ["Y", "6c", 0.1246, 0.8754, 0.2037], ["Y", "6c", 0.4582, 0.5418, 0.5208], ["Rh", "6c", 0.1892, 0.8108, 0.7798]], "relaxed_in": "r²SCAN", "starting_structure": "a calculated one from the Materials Project", "slab": {"atoms": 60, "thickness_A": 15.1, "surface_cell": {"a": 9.82, "b": 11.63, "gamma": 65.0}}}, "values": {"mean_surface_energy_J_per_m2": 1.13, "work_function_eV": [3.14, 2.77], "mean_tensile_surface_stress_averaged_over_directions_N_per_m": 1.1, "outer_atoms_move_out_from_slab_middle_A": [{"Rh": -0.34}, {"Y": {"least": -0.13, "greatest": -0.02}}]}, "ground_state": {"method": "r²SCAN", "program": "dft", "energy_above_hull_meV_per_atom": 6, "magnetic_order": "ferromagnetic"}, "notes_on_the_results": {"notes": ["Another cut of this face, which the learned potential puts about as low or lower, wasn't calculated to the end or failed a check.", "The remaining notes are on the crystal's structure and ground state.", "The crystal lies 6 meV per atom above another structure of this formula, one built by analogy with a form of Pr₇Ru₃, in space group Pnma.", "DFT often gives a metal weak moments that the real one lacks, so this one's may not be real."]}, "run_times": {"this_property": ["The learned potential PET-OMat, first guess at the structure, which DFT may not use (20 atoms): 8 s on 4 vCPUs (AMD EPYC).", "The learned potential PET-OMat, screening and relaxations of candidate slabs, 3 runs (at most 96 atoms): from 59 s (1 face) to 6.2 min (11 faces) on 16 vCPUs (AMD EPYC), summing to 8.9 min.", "r²SCAN relaxation in a fixed cell, 3 runs (spin-polarised, cell with vacuum): from 9 s (40 atoms, 16 k-points, 5 steps) to 23 s (60 atoms, 16 k-points, 6 steps) on one H100 GPU, summing to 46 s.", "r²SCAN single point, 3 runs (spin-polarised): from 3.7 min (20 atoms, 432 k-points) to 8.1 min (40 atoms, 54 k-points, cell with vacuum) on 16 vCPUs, summing to 18 min.", "r²SCAN single point, 2 runs (spin-polarised): 8 s (40 atoms, 36 k-points, cell with vacuum) and 13 s (20 atoms, 468 k-points) on one H100 GPU.", "r²SCAN single point (60 atoms, 36 k-points, spin-polarised, cell with vacuum): 7.5 min on 32 vCPUs (AMD EPYC).", "r²SCAN relaxation in a fixed cell (80 atoms, 12 k-points, spin-polarised, cell with vacuum, 6 steps): 13 min on 32 vCPUs (AMD EPYC).", "r²SCAN relaxation in a fixed cell (60 atoms, 16 k-points, spin-polarised, cell with vacuum, 6 steps): 14 min on 16 vCPUs (AMD EPYC).", "r²SCAN single point, 3 runs (spin-polarised): from 4.3 min (40 atoms, 264 k-points) to 24 min (80 atoms, 24 k-points, cell with vacuum) on 16 vCPUs (AMD EPYC), summing to 46 min.", "Together these used 34 vCPU-hours and 67 s of an H100.", "These runs were for 5 cuts of its faces together."]}}